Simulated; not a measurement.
{"formula": "Hf3Al3C5", "space_group": "P6_3/mmc", "property": "a calculation that gave no result", "of": {"calculation": "a search for hops in a learned potential", "settings": {"ion": "Al", "by": "vacancy"}}, "method": {"name": "a search for hops in a learned potential, for the crystal as relaxed in r²SCAN", "program": "UPET 0.3.1, and the DFT code"}, "structure": {"cell": {"a": 3.319, "c": 27.392}, "sites": [["Hf", "2a", 0, 0, 0], ["Hf", "4f", "1/3", "2/3", 0.5944], ["Al", "2b", 0, 0, 0.25], ["Al", "4f", "1/3", "2/3", 0.1765], ["C", "2c", "1/3", "2/3", 0.25], ["C", "4e", 0, 0, 0.151], ["C", "4f", "1/3", "2/3", 0.0497]], "relaxed_in": "r²SCAN", "starting_structure": "a calculated one from the Materials Project"}, "ground_state": {"method": "r²SCAN", "program": "dft", "energy_above_hull_meV_per_atom": 0, "magnetic_order": "none"}, "notes_on_the_results": {"notes": ["No barrier is given for Al by vacancies, since the search in the learned potential failed to reach the saddle of a hop that may decide the barrier, and a second search, in PET-OMat, gave no sound path either. So DFT had no sound path to calculate. The search ran in the learned potential PET-MAD, in a supercell of 154 atoms that repeats every 8.8 Å, with the crystal's lattice held. The vacancy and its saddles were then relaxed again in a cell of 308 atoms (8.8 Å), whose energies are given. In PET-MAD the perfect supercell is slightly unstable: relaxed from small random shifts, its atoms end up to 0.15 Å from their sites, and its energy falls by 0.3 meV per atom, or 0.04 eV in all. The hops are those of the distorted supercell, with one of each kind standing for the rest. The vacancy is lowest at Al2. It is 1.25 eV higher at Al1. Energies are counted from the vacancy's lowest form. The vacancy's lowest hop is one from Al2 to Al2, of 3.32 Å along a, with its saddle at 2.17 eV. Of 4 candidate hops, 1 was followed to a saddle. As the potential relaxes them, without DFT, the hops that it followed to a saddle cross the crystal in the ab plane at 2.17 eV, which is at best an upper limit. That figure doesn't count as a value. Halfway along, and roughly relaxed by the potential in the smaller cell, one hop whose saddle wasn't reached lies at 1.60 eV. The search broke down there, so that is no result. The search was then repeated with PET-OMat as the potential. As the potential relaxes them, without DFT, the hops that it followed to a saddle cross the crystal in the ab plane at 2.07 eV, which fails a check and may be far off. That figure doesn't count as a value. Every barrier, place, length and energy here, but the perfect crystal's, comes from structures that the learned potential relaxed and DFT didn't. Fixed settings of the search for hops, unless a run says otherwise: BFGS relaxes the defect's forms to 0.015 eV/Å or for 150 steps, whichever comes first. Each hop is first relaxed halfway along, in up to 5 of the roomiest ways past the atoms in between. Only hops that may bear on a barrier, and a few more, get a band, by one of those ways. Another way gets one only if its middle lies below that band's top, so a lower way can be missed. A band starts with 5 to 9 images between its ends, and has springs of 1 eV/Å² and the improved tangent. FIRE moves it to 0.3 eV/Å or for 25 steps, and then, with its top image climbing and looser limits for the others, to 0.04 eV/Å or for 80 steps. A band that passes a resting place is split there. A top image that hasn't settled is then moved on its own, by BFGS. A hop is given up if its ends relax to other places, if over 0.12 eV/Å is left on its top image, or if an atom jumps over 2.2 Å between images. In a larger cell BFGS relaxes each form and saddle to 0.01 eV/Å or for 110 steps, with a saddle kept from moving along its band. Any band still running 120 minutes into the search is stopped, and so is any relaxation at 180 minutes. Within one search, any second potential only recalculates the energies, with no atom moved, and its figures aren't given here."]}, "run_times": {"this_calculation": ["The learned potential PET-MAD, relaxations and nudged elastic bands for a vacancy's hops, then single points of the smaller cell in PET-OMat (153 atoms, at least 1 path, minima and saddles relaxed again with 307 atoms): 7.9 min on 16 vCPUs (AMD EPYC).", "The learned potential PET-OMat, relaxations and nudged elastic bands for a vacancy's hops, then single points of the smaller cell in PET-MAD (153 atoms, at least 2 paths, minima and saddles relaxed again with 307 atoms): 8.6 min on 16 vCPUs (AMD EPYC).", "Together these used 4.4 vCPU-hours."]}}